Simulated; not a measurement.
{"material": "Im-3m Ta(110) on Pm-3m ScRh₃(100)", "family": "joints between two conductors", "design": {"substrate": "ScRh3", "film": "Ta", "fit": 1}, "method": "One abrupt interface between two stoichiometric slabs in vacuum, at 0 K, with the film strained to the substrate. Indices are on the axes of each space group's standard setting. Each crystal was relaxed beforehand in r²SCAN+rVV10 in VASP. The learned potential PET-MAD ranked its faces and endings, and with D3 chose the arrangement, and but for magnetic metals and some other magnets set the film's thinning and inner displacements and each slab's far face, which DFT holds as they are. r²SCAN+rVV10 in our DFT code (PAW, 480 eV, dipole correction) relaxed up to 6 Å on each side of the interface, and the same atoms of each slab alone, for up to three pairs of endings. The values are those of the pair with the highest work of separation less the cost of its two cuts, which is the potential's less what the bare slabs gain in DFT.", "check_against_measurements": {"summary": "The works were compared with published values for 30 pairs. The 6 pairs of solid elements, whose values rest on estimated surface energies, were 0.27 J/m² off (root mean square), but the 24 of a metal on a carbide, nitride or boride, mostly measured as liquid drops and then raised by 28% (the median by which the solid metals' calculated surface energies exceed their liquids' measured surface tensions), were 1.3 J/m² too high on average, and their differences hardly beat predicting none (1.15 against 1.26 J/m²). The work functions of 41 faces, nearly all of elements, were 0.31 eV off, and 0.11 eV too low on average. Works between other compounds, and the distance, are unchecked. About a fifth of the library was added after this comparison: most of its magnets, ordered alloys and semimetals, every crystal of over 24 atoms, and those with Pr, Nd or a noble gas.", "properties": {"work of separation": {"bar": "missed, with an error in a change of 1.18 J/m², against a bar of 0.45 and 1.44 for predicting no change", "least_change_taken_as_resolved": "1.45 J/m²"}, "contact potential": {"bar": "missed, with an error in a change of 0.41 eV, against a bar of 0.30 and 0.82 for predicting no change", "least_change_taken_as_resolved": "0.45 eV"}}}, "warnings": ["Nothing tests how far the two crystals would react in time, or whether this interface could be grown. Other faces, endings or oxygen contents can give very different values."], "substrate": {"formula": "ScRh3", "space_group": "Pm-3m", "lattice_lengths_A": [3.891, 3.891, 3.891], "face": "(100)", "cells_in_the_ending": 1, "outer_planes_before_relaxing": "Rh₂, ScRh at 1.9 Å", "on_the_relaxed_bare_face": "each element's outermost atom lies at a depth of 0.0 Å for Rh and 1.8 Å for Sc", "bare_work_function_eV": 4.95}, "film": {"formula": "Ta", "space_group": "Im-3m", "lattice_lengths_A": [3.294, 3.294, 3.294], "face": "(110)", "cells_in_the_ending": 1, "outer_planes_before_relaxing": "Ta, Ta at 2.3 Å", "note": "The lattice lengths are the unstrained crystal's, and the bare levels the strained film's.", "bare_work_function_eV": 4.93}, "fit": "6 cells of Ta(110) on 3 of ScRh₃(100), with [1-1-1] along [011], in 45.4 Å² and 66 atoms; the film is strained by +2.3% and −3.6% in the plane and +0.7% along its normal", "values": {"work_of_separation_J_per_m2": 6.33, "shortest_distance_across_A": 2.52, "contact_potential_eV": -0.02}, "standard_errors": {}, "definitions": {"work_of_separation_J_per_m2": "The energy to part the interface into two relaxed slabs, with the film still strained.", "shortest_distance_across_A": "The shortest distance between an atom of the substrate and one of the film.", "contact_potential_eV": "The film's work function less the substrate's, on the bare faces that join."}, "search": ["the learned potential PET-MAD, with D3's dispersion, relaxed 32 placings of 2 pairs of endings, and has a work of separation of 6.64 J/m² for this one", "ScRh₃ ends, before relaxing and in one cell of its face, in Rh₂, ScRh at 1.9 Å"], "other_endings": [], "bonding": "shortest distance across 2.52 Å (Ta–Rh, the film's atom first); contacts within 1.17 times their covalent radii and 0.7 Å of both atoms' shortest: Ta–Rh 44.0 per nm² at 2.52–2.95 Å", "structure": {"cell_A": [[3.891, 3.891, 0.0], [-7.782, 3.891, 0.0], [0.0, 0.0, 34.56]], "symbols": "Sc Rh Rh Rh Sc Rh Rh Rh Sc Rh Rh Rh Sc Rh Rh Rh Sc Rh Rh Rh Sc Rh Rh Rh Sc Rh Rh Rh Sc Rh Rh Rh Sc Rh Rh Rh Ta Ta Ta Ta Ta Ta Ta Ta Ta Ta Ta Ta Ta Ta Ta Ta Ta Ta Ta Ta Ta Ta Ta Ta Ta Ta Ta Ta Ta Ta", "substrate_atoms": 36, "positions_from_the_learned_potential_A": [[-3.89, 3.89, 6.79], [-1.94, 5.84, 6.82], [-3.89, 5.84, 8.7], [-1.95, 3.89, 8.7], [-3.89, 3.89, 10.65], [-1.95, 5.84, 10.63], [-3.9, 5.83, 12.58], [-1.93, 3.89, 12.57], [-3.89, 3.89, 14.45], [-1.95, 5.84, 14.51], [-4.0, 5.72, 16.48], [-1.81, 4.02, 16.47], [-7.78, 3.89, 6.79], [-5.83, 5.84, 6.82], [0.0, 1.95, 8.7], [-5.84, 3.89, 8.7], [-0.0, 0.0, 10.65], [1.94, 1.95, 10.63], [-0.0, 1.95, 12.58], [-5.85, 3.89, 12.57], [3.85, 3.87, 14.48], [1.9, 1.91, 14.56], [0.01, 1.95, 16.55], [-5.97, 3.75, 16.48], [0.0, 3.89, 6.79], [-1.94, 1.95, 6.82], [-3.89, 1.95, 8.7], [1.95, 3.89, 8.7], [-0.0, 3.89, 10.65], [-1.95, 1.95, 10.63], [-3.88, 1.95, 12.58], [1.94, 3.89, 12.58], [0.04, 3.92, 14.48], [-1.9, 1.98, 14.56], [-3.78, 2.06, 16.48], [1.95, 3.89, 16.49], [-6.15, 5.51, 27.77], [-4.53, 5.19, 25.55], [-6.15, 5.51, 23.17], [-4.54, 5.2, 20.85], [-6.0, 5.62, 18.49], [-4.21, 7.46, 27.77], [-6.47, 3.24, 25.55], [-4.2, 7.46, 23.17], [-6.49, 3.26, 20.84], [-4.05, 7.57, 18.39], [-2.91, 4.87, 27.77], [-1.29, 4.54, 25.55], [-2.91, 4.86, 23.17], [-1.27, 4.53, 20.84], [-2.9, 4.87, 18.61], [-1.61, 2.27, 27.77], [0.01, 1.95, 25.55], [-1.61, 2.27, 23.17], [0.01, 1.95, 20.79], [-1.77, 2.17, 18.49], [-4.85, 2.92, 27.77], [-3.23, 2.6, 25.55], [-4.85, 2.92, 23.17], [-3.23, 2.59, 20.85], [-4.85, 2.93, 18.61], [0.33, 4.22, 27.77], [1.96, 3.89, 25.55], [0.34, 4.22, 23.17], [1.96, 3.89, 20.76], [0.17, 4.11, 18.39]], "relaxed_positions_A": [[-3.89, 3.89, 6.79], [-1.94, 5.84, 6.82], [-3.89, 5.84, 8.7], [-1.95, 3.89, 8.7], [-3.89, 3.89, 10.65], [-1.95, 5.84, 10.63], [-3.9, 5.83, 12.57], [-1.93, 3.89, 12.57], [-3.89, 3.89, 14.45], [-1.95, 5.84, 14.5], [-4.0, 5.74, 16.48], [-1.81, 4.04, 16.48], [-7.78, 3.89, 6.79], [-5.83, 5.84, 6.82], [0.0, 1.95, 8.7], [-5.84, 3.89, 8.7], [-0.0, 0.0, 10.65], [1.94, 1.95, 10.63], [-0.0, 1.95, 12.57], [-5.85, 3.9, 12.57], [3.85, 3.87, 14.47], [1.9, 1.92, 14.55], [0.0, 1.95, 16.56], [-5.98, 3.74, 16.48], [0.0, 3.89, 6.79], [-1.94, 1.95, 6.82], [-3.89, 1.95, 8.7], [1.95, 3.89, 8.7], [-0.0, 3.89, 10.65], [-1.95, 1.95, 10.63], [-3.88, 1.96, 12.57], [1.94, 3.89, 12.58], [0.04, 3.92, 14.47], [-1.9, 1.98, 14.55], [-3.79, 2.05, 16.48], [1.95, 3.89, 16.53], [-6.16, 5.52, 27.83], [-4.53, 5.2, 25.61], [-6.15, 5.52, 23.24], [-4.51, 5.21, 20.89], [-6.02, 5.62, 18.52], [-4.21, 7.47, 27.83], [-6.48, 3.25, 25.61], [-4.21, 7.47, 23.24], [-6.47, 3.28, 20.89], [-4.06, 7.56, 18.45], [-2.91, 4.87, 27.83], [-1.29, 4.55, 25.61], [-2.91, 4.87, 23.24], [-1.3, 4.52, 20.89], [-2.89, 4.86, 18.6], [-1.62, 2.28, 27.83], [0.01, 1.96, 25.61], [-1.61, 2.28, 23.24], [0.01, 1.95, 20.83], [-1.75, 2.17, 18.52], [-4.86, 2.93, 27.83], [-3.24, 2.6, 25.61], [-4.86, 2.93, 23.24], [-3.25, 2.58, 20.89], [-4.87, 2.94, 18.6], [0.33, 4.23, 27.83], [1.95, 3.9, 25.61], [0.33, 4.22, 23.24], [1.95, 3.9, 20.8], [0.18, 4.12, 18.45]], "largest_force_eV_per_A": 0.009}, "run_times": ["structure search with the learned potential PET-MAD and D3 (66 atoms): 153 s on 16 vCPUs (AMD EPYC).", "r²SCAN+rVV10 relaxation of a slab in our DFT code, 3 runs (30 to 66 atoms): 30 to 139 s each on 16 vCPUs (AMD EPYC, Intel Xeon).", "r²SCAN+rVV10 single point of a slab in our DFT code, 3 runs (30 to 66 atoms): 15 to 206 s each on 16 vCPUs (AMD EPYC, Intel Xeon)."]}